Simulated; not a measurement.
{"formula": "Na2CoS2", "space_group": "Ibam", "property": "electronic permittivity and Born charges", "method": {"name": "HSE06 perturbation theory, with the ions held, on the structure from r²SCAN, in its magnetic order", "program": "dft", "known_error": "In our tests of HSE06 on 15 magnetic insulators, beside four in which it gave no value or didn't finish, the electronic permittivity was typically 6% from the measured one, and no crystal's mean error was much over 10%, except in two compounds of Eu, whose values were 20 and 51% too high."}, "notes": ["The indices and the reflectance, at normal incidence, hold well below the gap and above the vibrations, and the polarisability is by Clausius and Mossotti's relation. A single permittivity is a mean over directions, and the single index and the reflectance follow from the mean electronic permittivity. The principal indices are listed lowest first, and the birefringence is their spread.", "Tensors have x along a and y in the plane of a and b, and a Born tensor is that of the atom at its site's listed position, with a row for each direction of the field.", "The structure's stability wasn't tested in HSE06.", "The remaining notes are on the crystal's structure and ground state.", "r²SCAN can choose the wrong magnetic order, or give one to a crystal that really has none."], "caution": "Some of these results are doubtful; see the notes after them.", "structure": {"cell": {"a": 6.284, "b": 11.207, "c": 5.743}, "sites": [["Na", "8j", 0.1557, 0.3563, 0], ["Co", "4a", 0, 0, 0.25], ["S", "8j", 0.2079, 0.1096, 0]], "relaxed_in": "r²SCAN", "starting_structure": "a calculated one from the Materials Project"}, "values": {"electronic_permittivity": 4.29, "refractive_index": 2.07, "principal_refractive_indices": [1.951, 1.998, 2.254], "birefringence": 0.303, "reflectance_below_the_gap": 0.122, "electronic_polarisability_Å3_per_formula_unit": 12.6, "electronic_permittivity_tensor": [[3.99, 0, 0], [0, 3.81, 0], [0, 0, 5.08]], "born_charges_e": [{"site": "Na", "mean": 1.17, "tensor": [[1.22, 0.23, 0], [0.04, 1.17, 0], [0, 0, 1.11]]}, {"site": "Co", "mean": 1.47, "tensor": [[1.17, 0, 0], [0, 1.02, 0], [0, 0, 2.23]]}, {"site": "S", "mean": -1.9, "tensor": [[-1.81, -0.52, 0], [-0.51, -1.68, 0], [0, 0, -2.22]]}]}, "ground_state": {"method": "r²SCAN", "program": "dft", "energy_above_hull_meV_per_atom": 1, "magnetic_order": "antiferromagnetic"}, "notes_on_the_results": {"notes": ["Where the gap without exact exchange is narrow or closed, as it is here, HSE06's electronic permittivity can be far off.", "The remaining notes are on the crystal's structure and ground state.", "Without a U, the gap in r²SCAN of a compound with moments on an open d shell can be several times too narrow."]}, "run_times": {"this_property": ["HSE06 single point (10 atoms, 3×3×3 k-mesh, spin-polarised): 29 s on 16 vCPUs (Intel Xeon).", "HSE06 DFPT permittivity and Born charges with their ground state (10 atoms, 3×3×3 k-mesh, further k-points of its own for the field's response, spin-polarised): 2.4 min on 32 vCPUs (Intel Xeon).", "Together these used 86 vCPU-minutes."]}}